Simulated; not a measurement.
{"material": "Rh on In₂AsP(110)", "family": "semiconductors under one contact", "design": {"semiconductor": "In2AsP", "face": "(110)", "contact": "Rh"}, "name": "Rh on In₂AsP(110)", "semiconductor": "In2AsP", "semiconductor_face": "(110)", "contact": "Rh", "contact_structure": "fcc", "contact_space_group": "Fm-3m", "spin": "none, so any magnetic order is left out", "terminating_element": null, "segregated_element": null, "method": "Periodic cells of alternating semiconductor and contact, each with two interfaces and its own orientation of the contact, which takes the strain. The learned potential PET-MAD chose each cell's endings and arrangement. Our DFT code then relaxed all but the semiconductor's middle in r²SCAN (PAW, 480 eV). A barrier joins r²SCAN's Fermi level to the bulk's HSE06 band edges through the electrostatic potential in that middle, with spin–orbit coupling in the valence edge. It and the interface energy are means of the cell's two interfaces. The interface energy is against the bulk semiconductor and the strained contact, whose strain energy is the learned potential's, at the chemical potentials given, which are in the middle of any range that is left free, and against the pure element for any added atoms. That with no reservoir has each cell at the potentials that favour it least, of those that the two crystals allow with the difference between the two mixed elements held as given. A relaxation has settled once its forces are under 0.12 eV/Å and the next step promises under 0.03 eV, or once they are under 0.35 eV/Å and two steps have gained under 0.03 eV.", "check_against_measurements": {"summary": "The calculated electron barriers were compared with 84 published values, for cleanly laid metals and a few silicides on 16 semiconductors, and their difference between two semiconductors under one contact was 0.42 eV off (root mean square), or 0.38 eV without two partly finished cases. Diamond, SiC, GaN and ZnO were then set aside, as their barriers had been 0.6 to 1.2 eV off in separate checks of changing the contact, and on the other eleven it was 0.30 eV off, against 0.58 eV for predicting none, with barriers that were 0.16 eV too low on average, and nearly 0.4 eV on ZnS, ZnTe and CdTe. The difference between two contacts on one III–V crystal was worse than predicting none, and so was that between two nitrides or other such compounds on Si or Ge. On Ge, counting a later comparison, six of the seven contacts that were calculated under 0.35 eV measure 0.49 to 0.60. The ordered alloys, InAs, GaSb, AlSb, AlP, BP, BAs, BeTe, CdSe, the polar faces of CdS, compound contacts on any of these but Si and Ge, hole barriers, interface energies and the effect of changing the face are unchecked.", "properties": {"electron barrier": {"bar": "missed, with an error in a change of 0.42 eV, against a bar of 0.40 and 1.50 for predicting no change, once two partly finished cases are counted", "least_change_taken_as_resolved": "0.45 eV"}}, "failed": {"a barrier's change between two contacts on one III–V crystal": "an error in a change of 0.22 eV, against a bar of 0.40 and 0.17 for predicting no change", "a barrier's change between two nitrides or other such compounds on Si or Ge": "an error in a change of 0.36 eV, against a bar of 0.40 and 0.26 for predicting no change"}}, "notes": ["arsenic's chemical potential is against its layers as r²SCAN relaxed them, which lie much further apart than in grey arsenic", "every interface is clean and at 0 K; the search lets the outer 3 to 4 Å of each crystal mix, which for a reactive metal can take up most or all of the contact, as that may be only 11 Å thick", "the search is short and can miss the lowest arrangement, and the barriers have no image lowering or band bending", "the k-mesh is shifted to leave out the zone's centre, so states at a band's very edge aren't sampled; a negative barrier means that the Fermi level lies in the band, and its size is rough", "VASP supplied the band edges' small steps from the k-mesh to the true extrema, and the spin–orbit shift", "the two mixed elements' chemical potentials differ as the energies of formation of InAs and InP do, or as nearly as the contact allows", "In₂AsP is an ordered crystal, which stands for the alloy with equal parts"], "caution": "Some of these results are doubtful; see the notes after them.", "electron_barrier_eV": 0.04, "hole_barrier_eV": 0.71, "hse06_band_gap_eV": 0.75, "interface_energy_J_per_m2": -0.55, "interface_energy_with_no_reservoir_J_per_m2": -0.43, "values_are": "means over the cells", "cells_without_a_result": 0, "barrier_standard_error_eV": 0.07, "barrier_standard_error_is": "from the 0.14 eV by which such a contact's cells usually scatter", "chemical_potentials_against_the_elements_eV": {"In": -0.37, "As": -0.39, "P": -0.37, "Rh": 0.0}, "cells": [{"contact_face": "(100)", "contact_strains_percent": [5.0, -3.9], "area_angstrom2": 102.0, "formula": "As24In51P29Rh98", "electron_barrier_eV": 0.08, "hole_barrier_eV": 0.67, "interface_energy_J_per_m2": -0.69, "rough_electron_barriers_at_the_semiconductors_upper_and_lower_faces_from_the_field_in_its_middle_eV": [-0.05, 0.22], "depth_of_the_deepest_atom_whose_bonding_differs_from_the_bulks_angstrom": 4.3, "k_mesh": [4, 2, 1], "largest_force_eV_per_angstrom": 0.044, "relaxation_settled": true, "thickest_mixed_layer_angstrom": 3.6, "contact_atoms": 98, "contact_atoms_over_3.6_angstrom_from_the_semiconductors": 34, "structure_from_the_learned_potential": {"lattice_angstrom": [[4.248, 6.001, 0.0], [-12.744, 6.001, 0.0], [5.877, -0.799, 38.89]], "species": ["Rh", "Rh", "Rh", "Rh", "Rh", "Rh", "Rh", "Rh", "Rh", "Rh", "Rh", "Rh", "Rh", "Rh", "P", "P", "P", "P", "Rh", "Rh", "Rh", "In", "In", "In", "Rh", "Rh", "Rh", "Rh", "Rh", "As", "Rh", "Rh", "Rh", "As", "Rh", "As", "In", "Rh", "As", "In", "Rh", "In", "In", "In", "In", "In", "P", "In", "P", "P", "P", "In", "As", "As", "As", "As", "In", "In", "In", "In", "In", "P", "In", "P", "In", "P", "In", "P", "As", "As", "As", "As", "In", "In", "In", "In", "In", "P", "In", "P", "In", "P", "In", "P", "As", "As", "As", "As", "In", "In", "In", "In", "In", "P", "In", "P", "In", "P", "In", "P", "In", "In", "As", "As", "In", "In", "As", "As", "P", "In", "P", "P", "In", "In", "P", "In", "In", "In", "In", "As", "Rh", "In", "In", "As", "Rh", "As", "In", "Rh", "Rh", "Rh", "Rh", "Rh", "Rh", "Rh", "Rh", "Rh", "In", "Rh", "As", "Rh", "Rh", "P", "P", "P", "P", "P", "Rh", "Rh", "Rh", "Rh", "Rh", "Rh", "Rh", "Rh", "Rh", "Rh", "Rh", "Rh", "Rh", "Rh", "Rh", "Rh", "Rh", "Rh", "Rh", "Rh", "Rh", "Rh", "Rh", "Rh", "Rh", "Rh", "Rh", "Rh", "Rh", "Rh", "Rh", "Rh", "Rh", "Rh", "Rh", "Rh", "Rh", "Rh", "Rh", "Rh", "Rh", "Rh", "Rh", "Rh", "Rh", "Rh", "Rh", "Rh", "Rh", "Rh", "Rh", "Rh", "Rh", "Rh", "Rh", "Rh"], "cartesian_positions_angstrom": [[-7.951, 7.119, -14.575], [-10.633, 6.617, -14.603], [-1.167, 2.766, -14.775], [0.986, 5.81, -14.746], [-3.825, 2.377, -14.606], [-1.74, 5.305, -14.727], [3.672, 6.256, -14.667], [-5.703, 10.085, -14.612], [-5.144, 7.552, -14.587], [1.505, 3.241, -14.664], [-7.213, 4.48, -14.404], [-8.473, 9.695, -14.508], [-2.46, 7.874, -14.502], [-4.448, 5.0, -14.211], [-5.438, 3.224, -13.193], [-2.88, 6.175, -12.989], [-6.466, 6.244, -13.164], [-9.646, 8.189, -13.262], [-0.482, 6.726, -12.706], [-6.693, 8.534, -12.504], [2.379, 4.845, -12.663], [-0.331, 4.104, -12.612], [-7.538, 11.217, -12.494], [-2.015, 1.5, -12.45], [1.049, 1.888, -12.266], [-8.996, 5.628, -12.52], [-4.759, 6.708, -11.753], [-6.514, 4.699, -11.457], [-2.528, 8.113, -11.579], [-4.663, 9.413, -11.604], [-2.445, 5.339, -10.962], [-4.134, 3.071, -11.265], [-9.102, 8.876, -11.201], [-0.687, 6.994, -10.302], [-8.763, 12.374, -10.317], [2.352, 4.748, -10.268], [-7.805, 6.77, -10.3], [0.057, 4.702, -9.984], [-4.624, 5.069, -9.914], [1.54, 2.196, -9.577], [-5.73, 8.379, -9.67], [-1.835, 2.842, -9.595], [-7.238, 10.376, -9.552], [-3.203, 9.279, -9.039], [0.015, 5.867, -7.573], [-8.564, 12.112, -7.442], [-6.327, 7.615, -7.523], [-8.368, 5.932, -7.497], [-10.546, 7.37, -7.275], [-2.2, 1.515, -7.405], [-2.102, 7.53, -7.414], [-4.26, 6.146, -7.35], [-8.496, 4.501, -5.309], [-4.248, 4.501, -5.309], [-8.496, 10.502, -5.309], [0.0, 4.501, -5.309], [-6.372, 8.954, -5.309], [-2.124, 8.954, -5.309], [-10.62, 8.954, -5.309], [-2.124, 2.953, -5.309], [-8.496, 6.048, -3.186], [-6.372, 7.501, -3.186], [-4.248, 6.048, -3.186], [-2.124, 7.501, -3.186], [0.0, 0.047, -3.186], [-10.62, 7.501, -3.186], [0.0, 6.048, -3.186], [-2.124, 1.5, -3.186], [-8.496, 4.501, -1.062], [-4.248, 4.501, -1.062], [-8.496, 10.502, -1.062], [0.0, 4.501, -1.062], [-6.372, 8.954, -1.062], [-2.124, 8.954, -1.062], [-10.62, 8.954, -1.062], [-2.124, 2.953, -1.062], [-8.496, 6.048, 1.062], [-6.372, 7.501, 1.062], [-4.248, 6.048, 1.062], [-2.124, 7.501, 1.062], [0.0, 0.047, 1.062], [-10.62, 7.501, 1.062], [0.0, 6.048, 1.062], [-2.124, 1.5, 1.062], [-8.496, 4.501, 3.186], [-4.248, 4.501, 3.186], [-8.496, 10.502, 3.186], [0.0, 4.501, 3.186], [-6.372, 8.954, 3.186], [-2.124, 8.954, 3.186], [-10.62, 8.954, 3.186], [-2.124, 2.953, 3.186], [-8.496, 6.048, 5.309], [-6.372, 7.501, 5.309], [-4.248, 6.048, 5.309], [-2.124, 7.501, 5.309], [0.0, 0.047, 5.309], [-10.62, 7.501, 5.309], [0.0, 6.048, 5.309], [-2.124, 1.5, 5.309], [-2.236, 3.058, 7.324], [-6.292, 3.068, 7.338], [-0.036, 4.458, 7.392], [-8.505, 10.352, 7.403], [-10.688, 8.907, 7.411], [-6.307, 8.904, 7.467], [-8.479, 4.52, 7.502], [-4.241, 4.712, 7.579], [-2.166, 1.389, 9.257], [-0.069, 6.015, 9.465], [-10.747, 7.276, 9.404], [-1.976, 7.721, 9.471], [4.079, 5.82, 9.534], [-8.436, 6.088, 9.623], [-6.318, 7.535, 9.708], [-3.995, 6.126, 9.955], [-5.436, 3.468, 11.216], [-2.447, 2.47, 11.462], [1.596, 2.162, 11.683], [-4.062, 9.313, 11.878], [-5.986, 6.019, 12.03], [-0.453, 4.871, 11.978], [-6.8, 8.811, 11.9], [3.261, 5.153, 12.096], [-3.367, 4.85, 12.208], [-8.378, 6.204, 12.453], [-2.192, 7.077, 13.065], [0.047, 0.871, 13.481], [-4.26, 2.627, 13.62], [1.565, 3.892, 13.625], [-9.626, 4.545, 13.664], [-1.486, 3.168, 13.78], [-8.217, 10.034, 13.728], [-6.854, 3.902, 13.748], [-4.584, 7.948, 13.826], [-9.93, 7.319, 13.893], [1.826, 6.608, 14.311], [-7.218, 7.403, 14.269], [-5.413, 5.735, 14.423], [-0.53, 5.564, 14.694], [-3.176, 4.963, 14.822], [-11.344, 5.734, 14.859], [0.145, 2.75, 15.294], [-9.586, 9.082, 15.328], [-0.809, 7.734, 15.491], [-4.182, 9.738, 15.438], [-7.221, 5.509, 16.33], [1.484, 4.221, 16.47], [-8.449, 10.687, 16.448], [-10.925, 7.515, 16.469], [-5.49, 8.265, 16.509], [-2.492, 8.818, 16.561], [-0.889, 1.121, 16.583], [-9.993, 4.99, 16.519], [-1.387, 3.769, 16.629], [-3.991, 3.318, 16.7], [-8.122, 7.967, 16.656], [-2.026, 6.253, 16.809], [-4.628, 5.842, 16.816], [0.764, 6.704, 16.842], [-11.857, 6.064, 18.577], [-9.708, 9.087, 18.524], [0.321, 2.642, 18.549], [-2.372, 2.224, 18.592], [2.456, 5.626, 18.649], [-0.32, 5.185, 18.649], [-3.022, 4.765, 18.719], [-5.757, 4.331, 18.577], [-0.872, 7.79, 18.645], [-3.589, 7.362, 18.614], [-6.366, 6.882, 18.58], [-9.1, 6.48, 18.521], [-4.208, 9.918, 18.493], [-6.942, 9.484, 18.462], [-0.751, 1.174, 20.497], [1.344, 4.11, 20.47], [-1.351, 3.724, 20.554], [-4.091, 3.267, 20.544], [0.773, 6.697, 20.53], [-1.957, 6.293, 20.546], [-4.711, 5.858, 20.476], [-7.444, 5.388, 20.408], [-2.547, 8.84, 20.476], [-5.301, 8.456, 20.388], [-8.043, 8.014, 20.403], [-10.745, 7.569, 20.416], [-10.2, 4.996, 20.379], [-8.645, 10.57, 20.449], [-2.398, 2.228, 22.43], [-0.303, 5.207, 22.417], [-3.056, 4.782, 22.419], [-5.791, 4.352, 22.361], [-0.923, 7.799, 22.437], [-3.67, 7.37, 22.326], [-6.366, 6.925, 22.322], [-9.091, 6.47, 22.268], [-4.224, 9.924, 22.35], [-6.941, 9.505, 22.286], [-9.713, 9.048, 22.359], [0.338, 2.666, 22.432], [-11.811, 6.089, 22.327], [2.39, 5.615, 22.365]]}, "structure_relaxed_in_r2scan": {"lattice_angstrom": [[4.248, 6.001, 0.0], [-12.744, 6.001, 0.0], [5.876, -0.79, 38.904]], "species": ["Rh", "Rh", "Rh", "Rh", "Rh", "Rh", "Rh", "Rh", "Rh", "Rh", "Rh", "Rh", "Rh", "Rh", "P", "P", "P", "P", "Rh", "Rh", "Rh", "In", "In", "In", "Rh", "Rh", "Rh", "Rh", "Rh", "As", "Rh", "Rh", "Rh", "As", "Rh", "As", "In", "Rh", "As", "In", "Rh", "In", "In", "In", "In", "In", "P", "In", "P", "P", "P", "In", "As", "As", "As", "As", "In", "In", "In", "In", "In", "P", "In", "P", "In", "P", "In", "P", "As", "As", "As", "As", "In", "In", "In", "In", "In", "P", "In", "P", "In", "P", "In", "P", "As", "As", "As", "As", "In", "In", "In", "In", "In", "P", "In", "P", "In", "P", "In", "P", "In", "In", "As", "As", "In", "In", "As", "As", "P", "In", "P", "P", "In", "In", "P", "In", "In", "In", "In", "As", "Rh", "In", "In", "As", "Rh", "As", "In", "Rh", "Rh", "Rh", "Rh", "Rh", "Rh", "Rh", "Rh", "Rh", "In", "Rh", "As", "Rh", "Rh", "P", "P", "P", "P", "P", "Rh", "Rh", "Rh", "Rh", "Rh", "Rh", "Rh", "Rh", "Rh", "Rh", "Rh", "Rh", "Rh", "Rh", "Rh", "Rh", "Rh", "Rh", "Rh", "Rh", "Rh", "Rh", "Rh", "Rh", "Rh", "Rh", "Rh", "Rh", "Rh", "Rh", "Rh", "Rh", "Rh", "Rh", "Rh", "Rh", "Rh", "Rh", "Rh", "Rh", "Rh", "Rh", "Rh", "Rh", "Rh", "Rh", "Rh", "Rh", "Rh", "Rh", "Rh", "Rh", "Rh", "Rh", "Rh", "Rh"], "cartesian_positions_angstrom": [[-7.899, 7.106, -14.63], [-10.593, 6.61, -14.639], [-1.161, 2.763, -14.782], [1.01, 5.797, -14.736], [-3.83, 2.356, -14.608], [-1.727, 5.312, -14.718], [3.698, 6.256, -14.644], [-5.688, 10.091, -14.613], [-5.128, 7.552, -14.599], [1.541, 3.23, -14.67], [-7.175, 4.482, -14.44], [-8.442, 9.675, -14.563], [-2.427, 7.88, -14.512], [-4.457, 4.994, -14.348], [-5.412, 3.258, -13.216], [-2.958, 6.181, -13.049], [-6.486, 6.245, -13.14], [-9.593, 8.162, -13.283], [-0.452, 6.694, -12.685], [-6.654, 8.553, -12.547], [2.402, 4.81, -12.645], [-0.311, 4.079, -12.648], [-7.523, 11.194, -12.502], [-2.027, 1.481, -12.486], [1.08, 1.843, -12.319], [-8.95, 5.67, -12.562], [-4.78, 6.722, -11.727], [-6.513, 4.688, -11.416], [-2.518, 8.108, -11.642], [-4.674, 9.455, -11.572], [-2.452, 5.336, -11.01], [-4.12, 3.068, -11.275], [-9.049, 8.836, -11.209], [-0.732, 7.03, -10.295], [-8.816, 12.423, -10.348], [2.393, 4.698, -10.252], [-7.793, 6.73, -10.259], [0.08, 4.74, -10.055], [-4.594, 5.087, -9.912], [1.581, 2.142, -9.635], [-5.809, 8.449, -9.668], [-1.795, 2.87, -9.647], [-7.384, 10.365, -9.461], [-3.238, 9.251, -9.075], [-0.002, 5.86, -7.612], [-8.589, 12.17, -7.428], [-6.325, 7.618, -7.528], [-8.367, 5.933, -7.482], [-10.554, 7.381, -7.285], [-2.23, 1.561, -7.435], [-2.127, 7.532, -7.411], [-4.283, 6.139, -7.352], [-8.496, 4.501, -5.309], [-4.248, 4.501, -5.309], [-8.496, 10.502, -5.309], [0.0, 4.501, -5.309], [-6.372, 8.954, -5.309], [-2.124, 8.954, -5.309], [-10.62, 8.954, -5.309], [-2.124, 2.953, -5.309], [-8.496, 6.048, -3.186], [-6.372, 7.501, -3.186], [-4.248, 6.048, -3.186], [-2.124, 7.501, -3.186], [0.0, 0.047, -3.186], [-10.62, 7.501, -3.186], [0.0, 6.048, -3.186], [-2.124, 1.5, -3.186], [-8.496, 4.501, -1.062], [-4.248, 4.501, -1.062], [-8.496, 10.502, -1.062], [0.0, 4.501, -1.062], [-6.372, 8.954, -1.062], [-2.124, 8.954, -1.062], [-10.62, 8.954, -1.062], [-2.124, 2.953, -1.062], [-8.496, 6.048, 1.062], [-6.372, 7.501, 1.062], [-4.248, 6.048, 1.062], [-2.124, 7.501, 1.062], [0.0, 0.047, 1.062], [-10.62, 7.501, 1.062], [0.0, 6.048, 1.062], [-2.124, 1.5, 1.062], [-8.496, 4.501, 3.186], [-4.248, 4.501, 3.186], [-8.496, 10.502, 3.186], [0.0, 4.501, 3.186], [-6.372, 8.954, 3.186], [-2.124, 8.954, 3.186], [-10.62, 8.954, 3.186], [-2.124, 2.953, 3.186], [-8.496, 6.048, 5.309], [-6.372, 7.501, 5.309], [-4.248, 6.048, 5.309], [-2.124, 7.501, 5.309], [0.0, 0.047, 5.309], [-10.62, 7.501, 5.309], [0.0, 6.048, 5.309], [-2.124, 1.5, 5.309], [-2.254, 3.051, 7.335], [-6.322, 3.084, 7.33], [-0.062, 4.465, 7.389], [-8.531, 10.347, 7.387], [-10.715, 8.898, 7.431], [-6.337, 8.878, 7.487], [-8.522, 4.514, 7.488], [-4.258, 4.721, 7.556], [-2.206, 1.373, 9.264], [-0.127, 6.023, 9.479], [-10.802, 7.276, 9.445], [-2.004, 7.788, 9.498], [4.047, 5.816, 9.517], [-8.541, 6.002, 9.692], [-6.472, 7.514, 9.7], [-3.982, 6.122, 9.924], [-5.54, 3.586, 11.266], [-2.49, 2.441, 11.471], [1.615, 2.065, 11.779], [-4.27, 8.908, 12.021], [-5.756, 6.261, 12.09], [-0.393, 4.792, 11.954], [-7.04, 8.852, 11.814], [3.314, 5.225, 12.112], [-3.357, 4.82, 12.161], [-8.2, 5.998, 12.525], [-2.08, 7.026, 12.972], [0.079, 0.926, 13.642], [-4.28, 2.672, 13.63], [1.641, 3.932, 13.61], [-9.679, 4.395, 13.71], [-1.519, 3.218, 13.77], [-8.204, 10.088, 13.771], [-6.915, 4.033, 13.642], [-4.322, 7.84, 14.144], [-9.791, 7.219, 13.912], [1.82, 6.64, 14.308], [-7.109, 7.492, 14.319], [-5.422, 5.724, 14.506], [-0.517, 5.561, 14.686], [-3.158, 4.998, 14.798], [-11.295, 5.724, 14.924], [0.145, 2.784, 15.264], [-9.581, 9.074, 15.297], [-0.808, 7.743, 15.498], [-4.166, 9.786, 15.474], [-7.21, 5.505, 16.355], [1.486, 4.222, 16.462], [-8.46, 10.639, 16.509], [-10.872, 7.538, 16.468], [-5.505, 8.318, 16.588], [-2.517, 8.793, 16.589], [-0.834, 1.127, 16.583], [-10.001, 5.0, 16.583], [-1.387, 3.773, 16.628], [-4.019, 3.345, 16.699], [-8.116, 7.981, 16.663], [-1.978, 6.262, 16.814], [-4.611, 5.886, 16.826], [0.774, 6.726, 16.822], [-11.819, 6.077, 18.567], [-9.706, 9.087, 18.534], [0.332, 2.643, 18.553], [-2.361, 2.228, 18.585], [2.475, 5.636, 18.613], [-0.291, 5.192, 18.645], [-2.988, 4.765, 18.707], [-5.734, 4.346, 18.58], [-0.856, 7.792, 18.646], [-3.565, 7.367, 18.632], [-6.358, 6.891, 18.59], [-9.079, 6.496, 18.55], [-4.19, 9.917, 18.522], [-6.946, 9.477, 18.516], [-0.728, 1.163, 20.489], [1.381, 4.122, 20.472], [-1.313, 3.712, 20.542], [-4.06, 3.273, 20.526], [0.802, 6.704, 20.524], [-1.931, 6.282, 20.533], [-4.687, 5.86, 20.486], [-7.41, 5.393, 20.426], [-2.52, 8.843, 20.487], [-5.275, 8.458, 20.417], [-8.018, 8.006, 20.433], [-10.742, 7.58, 20.437], [-10.179, 4.992, 20.387], [-8.643, 10.568, 20.444], [-2.382, 2.226, 22.423], [-0.273, 5.209, 22.411], [-3.046, 4.786, 22.4], [-5.776, 4.36, 22.357], [-0.89, 7.816, 22.421], [-3.641, 7.377, 22.338], [-6.354, 6.926, 22.331], [-9.095, 6.482, 22.279], [-4.223, 9.943, 22.356], [-6.935, 9.508, 22.308], [-9.683, 9.057, 22.363], [0.346, 2.654, 22.405], [-11.789, 6.073, 22.317], [2.42, 5.632, 22.365]]}}, {"contact_face": "(110)", "contact_strains_percent": [-3.2, -3.3], "area_angstrom2": 76.5, "formula": "As18In38P24Rh70", "electron_barrier_eV": -0.01, "hole_barrier_eV": 0.76, "interface_energy_J_per_m2": -0.76, "rough_electron_barriers_at_the_semiconductors_upper_and_lower_faces_from_the_field_in_its_middle_eV": [0.09, -0.1], "k_mesh": [4, 4, 1], "largest_force_eV_per_angstrom": 0.044, "relaxation_settled": true, "thickest_mixed_layer_angstrom": 7.5, "contact_atoms": 70, "contact_atoms_over_3.6_angstrom_from_the_semiconductors": 14, "structure_from_the_learned_potential": {"lattice_angstrom": [[4.248, 6.001, 0.0], [-8.496, 6.001, 0.0], [3.422, 0.986, 38.572]], "species": ["Rh", "Rh", "Rh", "Rh", "Rh", "Rh", "Rh", "Rh", "Rh", "Rh", "Rh", "Rh", "Rh", "Rh", "P", "Rh", "P", "P", "Rh", "In", "In", "P", "Rh", "Rh", "Rh", "Rh", "Rh", "Rh", "In", "In", "In", "As", "In", "As", "As", "P", "P", "P", "In", "In", "In", "As", "As", "As", "In", "In", "In", "In", "P", "In", "P", "In", "P", "As", "As", "As", "In", "In", "In", "In", "P", "In", "P", "In", "P", "As", "As", "As", "In", "In", "In", "In", "P", "In", "P", "In", "P", "As", "In", "In", "As", "In", "As", "In", "In", "P", "P", "P", "In", "Rh", "As", "As", "Rh", "Rh", "In", "In", "Rh", "In", "Rh", "Rh", "As", "Rh", "Rh", "Rh", "P", "Rh", "P", "In", "Rh", "Rh", "P", "In", "P", "Rh", "Rh", "Rh", "Rh", "Rh", "Rh", "Rh", "Rh", "Rh", "Rh", "Rh", "Rh", "P", "Rh", "Rh", "Rh", "Rh", "Rh", "Rh", "Rh", "Rh", "Rh", "Rh", "Rh", "Rh", "Rh", "Rh", "Rh", "Rh", "Rh", "Rh", "Rh", "Rh", "Rh", "Rh", "Rh", "Rh"], "cartesian_positions_angstrom": [[-6.023, 6.74, -15.684], [2.593, 5.222, -15.541], [-1.705, 8.197, -15.542], [-3.872, 5.266, -15.515], [-1.685, 3.697, -15.459], [-3.799, 9.695, -15.365], [0.446, 6.669, -15.364], [0.461, 2.156, -15.329], [-3.921, 3.086, -14.026], [-4.271, 7.418, -13.912], [-1.768, 5.901, -13.907], [-1.736, 1.545, -13.872], [-5.902, 5.06, -13.769], [0.913, 4.434, -13.706], [-5.498, 9.437, -13.646], [-4.254, 11.402, -13.378], [-1.171, 3.712, -13.151], [-3.748, 5.173, -12.969], [-6.726, 7.605, -12.714], [-2.205, 8.603, -12.954], [0.189, 6.913, -12.342], [-0.461, 1.169, -12.056], [-4.46, 9.203, -11.58], [2.272, 5.629, -11.334], [-4.494, 3.493, -11.275], [0.108, 3.197, -11.221], [-2.034, 4.999, -11.21], [-4.431, 6.485, -11.202], [-6.769, 5.189, -11.084], [-2.21, 7.836, -10.084], [-2.247, 2.322, -10.027], [0.182, 5.201, -9.958], [-6.281, 8.236, -9.88], [-4.761, 10.717, -9.638], [-3.787, 4.898, -9.524], [-2.114, 1.592, -7.497], [-2.073, 7.568, -7.477], [-6.377, 7.478, -7.428], [0.042, 6.095, -7.409], [-0.036, 0.094, -7.376], [-4.186, 6.188, -7.235], [-4.248, 4.501, -5.309], [-4.248, 10.502, -5.309], [0.0, 4.501, -5.309], [-2.124, 8.954, -5.309], [-6.372, 8.954, -5.309], [-2.124, 2.953, -5.309], [-4.248, 6.048, -3.186], [-2.124, 7.501, -3.186], [0.0, 0.047, -3.186], [-6.372, 7.501, -3.186], [0.0, 6.048, -3.186], [-2.124, 1.5, -3.186], [-4.248, 4.501, -1.062], [-4.248, 10.502, -1.062], [0.0, 4.501, -1.062], [-2.124, 8.954, -1.062], [-6.372, 8.954, -1.062], [-2.124, 2.953, -1.062], [-4.248, 6.048, 1.062], [-2.124, 7.501, 1.062], [0.0, 0.047, 1.062], [-6.372, 7.501, 1.062], [0.0, 6.048, 1.062], [-2.124, 1.5, 1.062], [-4.248, 4.501, 3.186], [-4.248, 10.502, 3.186], [0.0, 4.501, 3.186], [-2.124, 8.954, 3.186], [-6.372, 8.954, 3.186], [-2.124, 2.953, 3.186], [-4.248, 6.048, 5.309], [-2.124, 7.501, 5.309], [0.0, 0.047, 5.309], [-6.372, 7.501, 5.309], [0.0, 6.048, 5.309], [-2.124, 1.5, 5.309], [-4.286, 10.375, 7.305], [1.985, 2.988, 7.332], [-2.082, 3.005, 7.436], [-4.238, 4.528, 7.437], [-2.082, 8.941, 7.447], [-0.012, 4.615, 7.624], [3.948, 6.048, 9.248], [-4.179, 6.206, 9.466], [-6.56, 7.56, 9.577], [-2.26, 1.687, 9.679], [-2.077, 7.752, 9.743], [0.495, 5.08, 10.334], [-0.07, 7.618, 10.72], [-4.658, 10.078, 11.158], [-4.308, 4.023, 11.364], [1.652, 2.976, 11.445], [-2.364, 9.141, 11.551], [-6.763, 6.043, 11.712], [-0.987, 2.398, 11.866], [1.989, 5.628, 12.711], [-3.528, 6.939, 12.641], [-0.169, 8.538, 13.293], [-4.019, 10.431, 13.509], [2.286, 3.349, 13.777], [0.81, 1.211, 13.864], [-0.043, 4.227, 14.025], [-5.406, 5.188, 13.809], [0.526, 6.497, 14.235], [-1.786, 1.929, 14.329], [-2.211, 9.063, 14.208], [-2.794, 4.399, 14.378], [-1.743, 6.838, 14.765], [-4.365, 8.097, 15.012], [-6.109, 6.57, 15.431], [3.406, 5.687, 15.712], [-0.704, 3.14, 15.947], [1.577, 2.694, 16.051], [-2.91, 10.19, 16.054], [-0.515, 9.002, 16.039], [1.091, 6.971, 16.454], [-4.047, 5.771, 16.369], [-0.842, 5.248, 16.741], [-2.513, 3.3, 17.509], [-2.603, 7.716, 17.306], [-0.433, 1.659, 17.644], [-6.697, 6.283, 17.546], [-4.746, 9.222, 17.581], [1.641, 4.765, 17.691], [-4.64, 4.402, 17.998], [1.7, 2.461, 18.996], [3.851, 5.412, 18.982], [-0.414, 3.958, 19.041], [1.741, 6.946, 19.069], [-2.449, 5.548, 18.848], [-0.439, 8.172, 18.636], [-4.614, 6.999, 18.93], [-2.507, 9.942, 18.778], [-0.399, 1.663, 20.438], [1.733, 4.708, 20.381], [-2.532, 3.207, 20.329], [-0.397, 6.19, 20.376], [-4.646, 4.687, 20.288], [-2.501, 7.736, 20.254], [-6.776, 6.186, 20.326], [-4.644, 9.196, 20.394], [1.723, 6.945, 21.8], [-0.412, 3.928, 21.797], [-0.402, 8.468, 21.731], [-2.543, 5.443, 21.71], [-2.493, 9.971, 21.708], [-4.657, 6.906, 21.708], [3.87, 5.408, 21.809], [1.743, 2.448, 21.762]]}, "structure_relaxed_in_r2scan": {"lattice_angstrom": [[4.248, 6.001, 0.0], [-8.496, 6.001, 0.0], [3.427, 0.995, 38.587]], "species": ["Rh", "Rh", "Rh", "Rh", "Rh", "Rh", "Rh", "Rh", "Rh", "Rh", "Rh", "Rh", "Rh", "Rh", "P", "Rh", "P", "P", "Rh", "In", "In", "P", "Rh", "Rh", "Rh", "Rh", "Rh", "Rh", "In", "In", "In", "As", "In", "As", "As", "P", "P", "P", "In", "In", "In", "As", "As", "As", "In", "In", "In", "In", "P", "In", "P", "In", "P", "As", "As", "As", "In", "In", "In", "In", "P", "In", "P", "In", "P", "As", "As", "As", "In", "In", "In", "In", "P", "In", "P", "In", "P", "As", "In", "In", "As", "In", "As", "In", "In", "P", "P", "P", "In", "Rh", "As", "As", "Rh", "Rh", "In", "In", "Rh", "In", "Rh", "Rh", "As", "Rh", "Rh", "Rh", "P", "Rh", "P", "In", "Rh", "Rh", "P", "In", "P", "Rh", "Rh", "Rh", "Rh", "Rh", "Rh", "Rh", "Rh", "Rh", "Rh", "Rh", "Rh", "P", "Rh", "Rh", "Rh", "Rh", "Rh", "Rh", "Rh", "Rh", "Rh", "Rh", "Rh", "Rh", "Rh", "Rh", "Rh", "Rh", "Rh", "Rh", "Rh", "Rh", "Rh", "Rh", "Rh", "Rh"], "cartesian_positions_angstrom": [[-6.027, 6.75, -15.671], [2.554, 5.177, -15.542], [-1.727, 8.174, -15.516], [-3.873, 5.268, -15.529], [-1.683, 3.711, -15.448], [-3.85, 9.648, -15.344], [0.408, 6.653, -15.414], [0.453, 2.176, -15.309], [-3.914, 3.07, -14.046], [-4.265, 7.358, -13.924], [-1.754, 5.888, -13.914], [-1.74, 1.507, -13.95], [-5.88, 4.997, -13.82], [0.878, 4.458, -13.687], [-5.489, 9.512, -13.645], [-4.224, 11.452, -13.414], [-1.182, 3.68, -13.162], [-3.744, 5.144, -12.98], [-6.691, 7.689, -12.784], [-2.222, 8.567, -12.925], [0.19, 6.928, -12.368], [-0.448, 1.213, -12.139], [-4.48, 9.228, -11.589], [2.289, 5.708, -11.348], [-4.522, 3.482, -11.296], [0.078, 3.182, -11.21], [-2.06, 4.96, -11.227], [-4.41, 6.499, -11.237], [-6.76, 5.207, -11.155], [-2.208, 7.839, -10.056], [-2.246, 2.294, -10.032], [0.186, 5.182, -9.942], [-6.288, 8.233, -9.898], [-4.717, 10.784, -9.662], [-3.819, 4.898, -9.529], [-2.119, 1.594, -7.484], [-2.074, 7.545, -7.457], [-6.37, 7.488, -7.42], [0.056, 6.078, -7.416], [-0.034, 0.1, -7.382], [-4.195, 6.176, -7.243], [-4.248, 4.501, -5.309], [-4.248, 10.502, -5.309], [0.0, 4.501, -5.309], [-2.124, 8.954, -5.309], [-6.372, 8.954, -5.309], [-2.124, 2.953, -5.309], [-4.248, 6.048, -3.186], [-2.124, 7.501, -3.186], [0.0, 0.047, -3.186], [-6.372, 7.501, -3.186], [0.0, 6.048, -3.186], [-2.124, 1.5, -3.186], [-4.248, 4.501, -1.062], [-4.248, 10.502, -1.062], [0.0, 4.501, -1.062], [-2.124, 8.954, -1.062], [-6.372, 8.954, -1.062], [-2.124, 2.953, -1.062], [-4.248, 6.048, 1.062], [-2.124, 7.501, 1.062], [0.0, 0.047, 1.062], [-6.372, 7.501, 1.062], [0.0, 6.048, 1.062], [-2.124, 1.5, 1.062], [-4.248, 4.501, 3.186], [-4.248, 10.502, 3.186], [0.0, 4.501, 3.186], [-2.124, 8.954, 3.186], [-6.372, 8.954, 3.186], [-2.124, 2.953, 3.186], [-4.248, 6.048, 5.309], [-2.124, 7.501, 5.309], [0.0, 0.047, 5.309], [-6.372, 7.501, 5.309], [0.0, 6.048, 5.309], [-2.124, 1.5, 5.309], [-4.297, 10.386, 7.304], [1.937, 3.03, 7.337], [-2.029, 3.024, 7.428], [-4.227, 4.508, 7.395], [-2.084, 8.963, 7.419], [-0.023, 4.7, 7.652], [3.983, 6.04, 9.274], [-4.263, 6.171, 9.409], [-6.586, 7.576, 9.598], [-2.226, 1.677, 9.66], [-2.166, 7.703, 9.65], [0.389, 5.22, 10.582], [-0.109, 7.781, 10.544], [-4.609, 10.094, 11.187], [-4.293, 4.175, 11.407], [1.682, 3.057, 11.426], [-2.377, 9.055, 11.447], [-6.682, 6.01, 11.731], [-0.985, 2.458, 11.834], [2.116, 5.521, 12.874], [-3.393, 6.892, 12.632], [-0.218, 8.484, 13.239], [-3.826, 10.372, 13.519], [2.338, 3.29, 13.781], [0.822, 1.253, 13.83], [-0.078, 4.235, 14.037], [-5.341, 5.268, 13.882], [0.514, 6.502, 14.22], [-1.773, 1.893, 14.283], [-2.105, 9.069, 14.299], [-2.831, 4.343, 14.423], [-1.759, 6.798, 14.815], [-4.322, 8.054, 14.994], [-6.111, 6.603, 15.465], [3.442, 5.633, 15.688], [-0.703, 3.12, 15.934], [1.604, 2.711, 16.051], [-2.899, 10.113, 16.122], [-0.472, 8.963, 16.077], [1.144, 6.928, 16.426], [-4.001, 5.78, 16.419], [-0.813, 5.228, 16.739], [-2.509, 3.28, 17.508], [-2.553, 7.729, 17.395], [-0.466, 1.647, 17.631], [-6.718, 6.235, 17.561], [-4.738, 9.233, 17.616], [1.648, 4.768, 17.714], [-4.691, 4.431, 18.024], [1.682, 2.443, 18.971], [3.843, 5.432, 18.994], [-0.412, 3.962, 19.02], [1.715, 6.948, 19.072], [-2.472, 5.512, 18.849], [-0.414, 8.289, 18.783], [-4.633, 6.985, 18.924], [-2.53, 9.952, 18.868], [-0.401, 1.673, 20.431], [1.71, 4.68, 20.393], [-2.521, 3.219, 20.35], [-0.422, 6.158, 20.401], [-4.634, 4.7, 20.327], [-2.522, 7.695, 20.285], [-6.768, 6.194, 20.34], [-4.665, 9.17, 20.385], [1.718, 6.937, 21.781], [-0.42, 3.922, 21.814], [-0.407, 8.462, 21.708], [-2.564, 5.445, 21.766], [-2.506, 9.953, 21.697], [-4.667, 6.908, 21.754], [3.857, 5.398, 21.748], [1.736, 2.437, 21.77]]}}, {"contact_face": "(111)", "contact_strains_percent": [3.8, -1.8], "area_angstrom2": 102.0, "formula": "As24In51P31Rh112", "electron_barrier_eV": -0.01, "hole_barrier_eV": 0.76, "interface_energy_J_per_m2": -0.35, "k_mesh": [4, 2, 1], "largest_force_eV_per_angstrom": 0.08, "relaxation_settled": true, "thickest_mixed_layer_angstrom": 3.5, "contact_atoms": 112, "contact_atoms_over_3.6_angstrom_from_the_semiconductors": 49, "structure_from_the_learned_potential": {"lattice_angstrom": [[4.248, 6.001, 0.0], [-12.744, 6.001, 0.0], [6.549, -1.011, 41.845]], "species": ["Rh", "Rh", "Rh", "Rh", "Rh", "Rh", "Rh", "Rh", "Rh", "Rh", "Rh", "Rh", "Rh", "Rh", "Rh", "Rh", "P", "P", "P", "Rh", "Rh", "Rh", "Rh", "Rh", "Rh", "Rh", "P", "In", "Rh", "Rh", "Rh", "Rh", "P", "Rh", "In", "Rh", "Rh", "Rh", "In", "Rh", "In", "As", "In", "In", "As", "In", "As", "As", "In", "P", "P", "P", "In", "In", "P", "In", "In", "As", "As", "As", "As", "In", "In", "In", "In", "In", "P", "In", "P", "In", "P", "In", "P", "As", "As", "As", "As", "In", "In", "In", "In", "In", "P", "In", "P", "In", "P", "In", "P", "As", "As", "As", "As", "In", "In", "In", "In", "In", "P", "In", "P", "In", "P", "In", "P", "As", "In", "In", "As", "In", "In", "As", "As", "In", "P", "P", "In", "In", "P", "P", "In", "In", "In", "In", "As", "As", "In", "Rh", "In", "As", "Rh", "In", "Rh", "Rh", "P", "Rh", "Rh", "Rh", "P", "In", "Rh", "Rh", "Rh", "Rh", "P", "Rh", "Rh", "Rh", "Rh", "As", "Rh", "P", "P", "P", "Rh", "Rh", "Rh", "Rh", "Rh", "Rh", "Rh", "Rh", "Rh", "Rh", "Rh", "Rh", "Rh", "Rh", "Rh", "Rh", "Rh", "Rh", "Rh", "Rh", "Rh", "Rh", "Rh", "Rh", "Rh", "Rh", "Rh", "Rh", "Rh", "Rh", "Rh", "Rh", "Rh", "Rh", "Rh", "Rh", "Rh", "Rh", "Rh", "Rh", "Rh", "Rh", "Rh", "Rh", "Rh", "Rh", "Rh", "Rh", "Rh", "Rh", "Rh", "Rh", "Rh", "Rh", "Rh", "Rh", "Rh", "Rh", "Rh", "Rh", "Rh", "Rh", "Rh", "Rh"], "cartesian_positions_angstrom": [[-10.796, 7.9, -15.672], [2.651, 4.556, -15.623], [-7.358, 11.341, -15.631], [-6.339, 6.84, -15.632], [-3.588, 7.638, -15.635], [-7.026, 4.204, -15.661], [-5.488, 9.472, -15.648], [0.94, 6.525, -15.628], [-5.194, 2.399, -15.635], [-8.908, 6.079, -15.623], [-8.184, 8.729, -15.575], [-4.454, 5.018, -15.561], [-0.689, 1.203, -15.546], [-1.751, 5.755, -15.477], [-2.526, 3.138, -15.447], [0.107, 3.844, -15.468], [-3.726, 6.2, -13.722], [0.048, 7.664, -13.685], [-1.196, 3.831, -13.568], [3.77, 5.609, -13.497], [-10.539, 6.395, -13.472], [-5.124, 7.978, -13.458], [-6.912, 9.903, -13.426], [1.506, 2.915, -13.359], [-7.936, 7.235, -13.355], [-2.282, 8.375, -13.307], [-9.106, 9.309, -13.382], [-8.351, 4.482, -13.341], [0.657, 5.494, -13.246], [-3.954, 3.87, -13.114], [-1.927, 1.809, -12.928], [-1.925, 5.682, -12.507], [-6.402, 7.48, -11.702], [-4.536, 6.192, -11.478], [0.346, 0.952, -11.407], [-0.207, 3.595, -11.398], [-0.187, 7.55, -11.392], [2.362, 4.794, -11.304], [-6.008, 3.954, -11.193], [-8.181, 8.866, -11.136], [-9.306, 6.343, -11.08], [0.369, 5.573, -10.176], [-2.491, 7.226, -10.097], [-2.304, 2.664, -10.052], [-8.518, 10.856, -9.743], [-10.683, 8.702, -9.731], [-8.265, 4.478, -9.544], [-3.974, 4.745, -9.575], [-6.157, 8.987, -9.41], [-2.113, 1.624, -7.542], [-2.123, 7.502, -7.486], [-10.623, 7.519, -7.439], [0.047, 6.107, -7.436], [-8.479, 6.05, -7.422], [-6.359, 7.493, -7.375], [-0.062, 0.119, -7.363], [-4.232, 6.088, -7.309], [-8.496, 4.501, -5.309], [-4.248, 4.501, -5.309], [-8.496, 10.502, -5.309], [0.0, 4.501, -5.309], [-6.372, 8.954, -5.309], [-2.124, 8.954, -5.309], [-10.62, 8.954, -5.309], [-2.124, 2.953, -5.309], [-8.496, 6.048, -3.186], [-6.372, 7.501, -3.186], [-4.248, 6.048, -3.186], [-2.124, 7.501, -3.186], [0.0, 0.047, -3.186], [-10.62, 7.501, -3.186], [0.0, 6.048, -3.186], [-2.124, 1.5, -3.186], [-8.496, 4.501, -1.062], [-4.248, 4.501, -1.062], [-8.496, 10.502, -1.062], [0.0, 4.501, -1.062], [-6.372, 8.954, -1.062], [-2.124, 8.954, -1.062], [-10.62, 8.954, -1.062], [-2.124, 2.953, -1.062], [-8.496, 6.048, 1.062], [-6.372, 7.501, 1.062], [-4.248, 6.048, 1.062], [-2.124, 7.501, 1.062], [0.0, 0.047, 1.062], [-10.62, 7.501, 1.062], [0.0, 6.048, 1.062], [-2.124, 1.5, 1.062], [-8.496, 4.501, 3.186], [-4.248, 4.501, 3.186], [-8.496, 10.502, 3.186], [0.0, 4.501, 3.186], [-6.372, 8.954, 3.186], [-2.124, 8.954, 3.186], [-10.62, 8.954, 3.186], [-2.124, 2.953, 3.186], [-8.496, 6.048, 5.309], [-6.372, 7.501, 5.309], [-4.248, 6.048, 5.309], [-2.124, 7.501, 5.309], [0.0, 0.047, 5.309], [-10.62, 7.501, 5.309], [0.0, 6.048, 5.309], [-2.124, 1.5, 5.309], [-8.489, 4.343, 7.25], [-2.076, 3.023, 7.391], [-10.654, 8.973, 7.416], [-4.262, 4.48, 7.444], [-6.431, 8.934, 7.459], [-2.078, 8.862, 7.46], [-8.522, 10.518, 7.49], [0.027, 4.601, 7.539], [-8.468, 6.018, 9.22], [-10.582, 7.384, 9.456], [-2.096, 1.713, 9.563], [-4.231, 5.977, 9.591], [-0.099, 0.103, 9.595], [-6.384, 7.451, 9.624], [-2.109, 7.46, 9.656], [0.189, 5.957, 9.866], [-7.545, 3.966, 10.818], [-1.494, 3.149, 11.652], [-10.061, 8.57, 11.665], [3.386, 5.139, 11.944], [-4.045, 4.841, 12.168], [-6.748, 7.835, 12.212], [0.747, 4.54, 12.256], [-2.628, 7.665, 12.346], [0.037, 6.749, 12.725], [-4.634, 9.329, 13.068], [-6.749, 11.205, 13.128], [-6.09, 4.152, 13.229], [-1.903, 5.333, 13.381], [-7.99, 5.324, 13.534], [-3.464, 2.804, 13.587], [-9.036, 7.241, 13.722], [-4.631, 6.507, 13.941], [0.712, 2.998, 13.888], [3.071, 6.385, 14.694], [-6.581, 8.478, 14.8], [0.38, 6.2, 15.033], [-11.457, 7.25, 15.111], [-2.121, 7.855, 15.098], [-4.288, 8.43, 15.243], [-1.058, 3.363, 15.214], [2.238, 3.84, 15.289], [-9.324, 4.694, 15.425], [-6.955, 5.973, 15.436], [-5.223, 4.316, 15.508], [-7.81, 10.637, 15.547], [-8.75, 8.363, 15.737], [-1.916, 5.553, 15.677], [-3.008, 2.197, 15.788], [-3.375, 4.096, 17.085], [-9.832, 7.009, 17.312], [-4.554, 8.571, 17.473], [-7.162, 7.779, 17.456], [1.863, 5.522, 17.478], [-12.475, 6.297, 17.511], [-0.685, 4.843, 17.505], [-0.048, 7.424, 17.502], [-6.187, 3.285, 17.499], [-2.684, 6.724, 17.505], [1.01, 2.882, 17.519], [-1.545, 2.096, 17.549], [-5.303, 5.942, 17.544], [-9.053, 9.696, 17.646], [-7.999, 5.168, 17.668], [-6.391, 10.444, 17.7], [-7.907, 10.791, 19.798], [-8.707, 8.135, 19.712], [-9.498, 5.546, 19.763], [-1.283, 0.628, 19.696], [2.159, 4.01, 19.712], [-11.346, 7.401, 19.688], [0.331, 5.908, 19.69], [-0.473, 3.281, 19.712], [-1.539, 7.786, 19.72], [-2.349, 5.135, 19.634], [-3.131, 2.538, 19.668], [-7.658, 3.638, 19.732], [-4.206, 7.029, 19.704], [-4.976, 4.389, 19.647], [-6.08, 8.886, 19.741], [-6.844, 6.283, 19.726], [3.306, 5.124, 21.924], [-10.21, 8.521, 21.884], [-11.006, 5.896, 21.922], [1.47, 7.02, 21.877], [0.658, 4.395, 21.872], [-0.134, 1.74, 21.86], [-1.198, 6.254, 21.854], [-2.001, 3.635, 21.842], [-3.064, 8.117, 21.893], [-3.857, 5.503, 21.844], [-4.651, 2.881, 21.859], [-4.918, 10.012, 21.924], [-5.722, 7.382, 21.906], [-6.497, 4.754, 21.874], [-7.577, 9.265, 21.939], [-8.341, 6.646, 21.912], [1.787, 5.494, 24.074], [1.02, 2.878, 24.003], [-12.529, 6.241, 24.08], [-0.07, 7.352, 24.028], [-0.86, 4.726, 24.064], [-1.654, 2.132, 24.029], [-2.7, 6.614, 24.054], [-3.521, 3.987, 24.03], [-4.58, 8.47, 24.048], [-5.396, 5.845, 24.069], [-6.178, 3.228, 24.074], [-6.434, 10.356, 24.128], [-7.226, 7.751, 24.148], [-8.011, 5.116, 24.07], [-9.08, 9.612, 24.141], [-9.878, 7.003, 24.07]]}, "structure_relaxed_in_r2scan": {"lattice_angstrom": [[4.248, 6.001, 0.0], [-12.744, 6.001, 0.0], [6.553, -1.031, 41.854]], "species": ["Rh", "Rh", "Rh", "Rh", "Rh", "Rh", "Rh", "Rh", "Rh", "Rh", "Rh", "Rh", "Rh", "Rh", "Rh", "Rh", "P", "P", "P", "Rh", "Rh", "Rh", "Rh", "Rh", "Rh", "Rh", "P", "In", "Rh", "Rh", "Rh", "Rh", "P", "Rh", "In", "Rh", "Rh", "Rh", "In", "Rh", "In", "As", "In", "In", "As", "In", "As", "As", "In", "P", "P", "P", "In", "In", "P", "In", "In", "As", "As", "As", "As", "In", "In", "In", "In", "In", "P", "In", "P", "In", "P", "In", "P", "As", "As", "As", "As", "In", "In", "In", "In", "In", "P", "In", "P", "In", "P", "In", "P", "As", "As", "As", "As", "In", "In", "In", "In", "In", "P", "In", "P", "In", "P", "In", "P", "As", "In", "In", "As", "In", "In", "As", "As", "In", "P", "P", "In", "In", "P", "P", "In", "In", "In", "In", "As", "As", "In", "Rh", "In", "As", "Rh", "In", "Rh", "Rh", "P", "Rh", "Rh", "Rh", "P", "In", "Rh", "Rh", "Rh", "Rh", "P", "Rh", "Rh", "Rh", "Rh", "As", "Rh", "P", "P", "P", "Rh", "Rh", "Rh", "Rh", "Rh", "Rh", "Rh", "Rh", "Rh", "Rh", "Rh", "Rh", "Rh", "Rh", "Rh", "Rh", "Rh", "Rh", "Rh", "Rh", "Rh", "Rh", "Rh", "Rh", "Rh", "Rh", "Rh", "Rh", "Rh", "Rh", "Rh", "Rh", "Rh", "Rh", "Rh", "Rh", "Rh", "Rh", "Rh", "Rh", "Rh", "Rh", "Rh", "Rh", "Rh", "Rh", "Rh", "Rh", "Rh", "Rh", "Rh", "Rh", "Rh", "Rh", "Rh", "Rh", "Rh", "Rh", "Rh", "Rh", "Rh", "Rh", "Rh", "Rh"], "cartesian_positions_angstrom": [[-10.793, 7.939, -15.665], [2.677, 4.594, -15.628], [-7.377, 11.339, -15.619], [-6.322, 6.86, -15.647], [-3.614, 7.641, -15.647], [-7.045, 4.207, -15.655], [-5.502, 9.48, -15.658], [0.905, 6.528, -15.648], [-5.195, 2.405, -15.64], [-8.913, 6.088, -15.615], [-8.191, 8.73, -15.589], [-4.449, 5.018, -15.589], [-0.695, 1.226, -15.516], [-1.781, 5.762, -15.493], [-2.546, 3.129, -15.517], [0.104, 3.875, -15.486], [-3.758, 6.195, -13.753], [-0.031, 7.608, -13.688], [-1.268, 3.828, -13.659], [3.707, 5.599, -13.452], [-10.552, 6.376, -13.46], [-5.145, 7.98, -13.492], [-6.972, 9.886, -13.468], [1.403, 2.85, -13.362], [-7.945, 7.256, -13.346], [-2.313, 8.422, -13.364], [-9.177, 9.283, -13.411], [-8.392, 4.495, -13.336], [0.828, 5.522, -13.266], [-3.904, 3.854, -13.184], [-1.957, 1.831, -12.935], [-1.851, 5.742, -12.639], [-6.375, 7.486, -11.71], [-4.539, 6.199, -11.532], [0.367, 1.027, -11.424], [-0.311, 3.655, -11.52], [-0.208, 7.586, -11.401], [2.303, 4.573, -11.292], [-5.962, 3.972, -11.246], [-8.095, 8.901, -11.136], [-9.272, 6.371, -11.087], [0.376, 5.57, -10.228], [-2.508, 7.255, -10.128], [-2.334, 2.676, -10.077], [-8.521, 10.921, -9.803], [-10.533, 8.632, -9.61], [-8.234, 4.474, -9.567], [-3.907, 4.803, -9.582], [-6.137, 9.0, -9.391], [-2.123, 1.636, -7.549], [-2.124, 7.514, -7.48], [-10.635, 7.452, -7.371], [0.039, 6.104, -7.475], [-8.465, 6.018, -7.439], [-6.365, 7.495, -7.37], [-0.101, 0.089, -7.39], [-4.232, 6.085, -7.32], [-8.496, 4.501, -5.309], [-4.248, 4.501, -5.309], [-8.496, 10.502, -5.309], [0.0, 4.501, -5.309], [-6.372, 8.954, -5.309], [-2.124, 8.954, -5.309], [-10.62, 8.954, -5.309], [-2.124, 2.953, -5.309], [-8.496, 6.048, -3.186], [-6.372, 7.501, -3.186], [-4.248, 6.048, -3.186], [-2.124, 7.501, -3.186], [0.0, 0.047, -3.186], [-10.62, 7.501, -3.186], [0.0, 6.048, -3.186], [-2.124, 1.5, -3.186], [-8.496, 4.501, -1.062], [-4.248, 4.501, -1.062], [-8.496, 10.502, -1.062], [0.0, 4.501, -1.062], [-6.372, 8.954, -1.062], [-2.124, 8.954, -1.062], [-10.62, 8.954, -1.062], [-2.124, 2.953, -1.062], [-8.496, 6.048, 1.062], [-6.372, 7.501, 1.062], [-4.248, 6.048, 1.062], [-2.124, 7.501, 1.062], [0.0, 0.047, 1.062], [-10.62, 7.501, 1.062], [0.0, 6.048, 1.062], [-2.124, 1.5, 1.062], [-8.496, 4.501, 3.186], [-4.248, 4.501, 3.186], [-8.496, 10.502, 3.186], [0.0, 4.501, 3.186], [-6.372, 8.954, 3.186], [-2.124, 8.954, 3.186], [-10.62, 8.954, 3.186], [-2.124, 2.953, 3.186], [-8.496, 6.048, 5.309], [-6.372, 7.501, 5.309], [-4.248, 6.048, 5.309], [-2.124, 7.501, 5.309], [0.0, 0.047, 5.309], [-10.62, 7.501, 5.309], [0.0, 6.048, 5.309], [-2.124, 1.5, 5.309], [-8.487, 4.343, 7.223], [-2.074, 3.031, 7.396], [-10.647, 8.971, 7.423], [-4.261, 4.486, 7.438], [-6.421, 8.934, 7.472], [-2.083, 8.858, 7.47], [-8.517, 10.519, 7.468], [0.038, 4.606, 7.532], [-8.47, 5.981, 9.22], [-10.574, 7.391, 9.459], [-2.098, 1.749, 9.585], [-4.198, 5.986, 9.59], [-0.107, 0.132, 9.562], [-6.379, 7.423, 9.612], [-2.102, 7.497, 9.686], [0.214, 5.952, 9.889], [-7.552, 3.944, 10.837], [-1.498, 3.124, 11.75], [-10.011, 8.567, 11.659], [3.472, 5.119, 11.895], [-4.015, 4.86, 12.168], [-6.646, 7.687, 12.213], [0.798, 4.537, 12.286], [-2.561, 7.703, 12.423], [0.062, 6.733, 12.755], [-4.618, 9.32, 13.116], [-6.782, 11.177, 13.185], [-6.131, 4.234, 13.227], [-1.871, 5.346, 13.403], [-8.054, 5.342, 13.531], [-3.525, 2.818, 13.596], [-9.046, 7.272, 13.748], [-4.666, 6.551, 13.875], [0.694, 2.879, 13.814], [3.077, 6.326, 14.798], [-6.588, 8.45, 14.776], [0.388, 6.237, 15.072], [-11.464, 7.225, 15.163], [-2.085, 7.911, 15.157], [-4.291, 8.378, 15.287], [-1.012, 3.348, 15.201], [2.232, 3.784, 15.198], [-9.344, 4.644, 15.465], [-6.979, 5.965, 15.423], [-5.261, 4.301, 15.536], [-7.802, 10.588, 15.578], [-8.77, 8.361, 15.762], [-1.916, 5.534, 15.689], [-3.014, 2.258, 15.793], [-3.414, 4.119, 17.138], [-9.848, 7.006, 17.346], [-4.554, 8.582, 17.491], [-7.162, 7.796, 17.425], [1.845, 5.529, 17.479], [-12.487, 6.291, 17.552], [-0.713, 4.84, 17.504], [-0.045, 7.448, 17.518], [-6.178, 3.288, 17.534], [-2.674, 6.725, 17.512], [1.008, 2.898, 17.501], [-1.56, 2.116, 17.549], [-5.32, 5.964, 17.558], [-9.09, 9.692, 17.634], [-7.994, 5.18, 17.674], [-6.378, 10.442, 17.729], [-7.908, 10.782, 19.791], [-8.708, 8.149, 19.73], [-9.49, 5.557, 19.788], [-1.289, 0.632, 19.712], [2.154, 4.019, 19.712], [-11.351, 7.411, 19.703], [0.326, 5.927, 19.707], [-0.482, 3.281, 19.715], [-1.539, 7.801, 19.739], [-2.347, 5.14, 19.67], [-3.134, 2.54, 19.692], [-7.66, 3.646, 19.754], [-4.201, 7.03, 19.718], [-4.978, 4.409, 19.674], [-6.074, 8.891, 19.76], [-6.851, 6.294, 19.743], [3.298, 5.125, 21.925], [-10.222, 8.522, 21.874], [-11.027, 5.894, 21.911], [1.462, 7.014, 21.877], [0.647, 4.395, 21.876], [-0.138, 1.745, 21.865], [-1.2, 6.255, 21.862], [-2.002, 3.636, 21.86], [-3.068, 8.129, 21.895], [-3.857, 5.514, 21.857], [-4.658, 2.892, 21.87], [-4.922, 10.013, 21.936], [-5.718, 7.388, 21.916], [-6.499, 4.764, 21.897], [-7.583, 9.26, 21.944], [-8.347, 6.647, 21.923], [1.769, 5.482, 24.06], [1.005, 2.872, 24.01], [-12.544, 6.235, 24.077], [-0.083, 7.353, 24.034], [-0.872, 4.723, 24.071], [-1.666, 2.127, 24.031], [-2.709, 6.603, 24.06], [-3.532, 3.995, 24.035], [-4.588, 8.473, 24.071], [-5.393, 5.858, 24.087], [-6.183, 3.233, 24.062], [-6.446, 10.356, 24.106], [-7.233, 7.734, 24.13], [-8.017, 5.123, 24.078], [-9.093, 9.605, 24.106], [-9.898, 6.996, 24.046]]}}, {"contact_face": "(100)", "contact_strains_percent": [6.1, -0.1], "area_angstrom2": 76.5, "formula": "As18In36P22Rh72", "electron_barrier_eV": 0.1, "hole_barrier_eV": 0.65, "interface_energy_J_per_m2": -0.38, "depth_of_the_deepest_atom_whose_bonding_differs_from_the_bulks_angstrom": 4.5, "k_mesh": [4, 2, 1], "largest_force_eV_per_angstrom": 0.079, "relaxation_settled": true, "thickest_mixed_layer_angstrom": 4.5, "contact_atoms": 72, "contact_atoms_over_3.6_angstrom_from_the_semiconductors": 27, "structure_from_the_learned_potential": {"lattice_angstrom": [[0.0, 6.001, 0.0], [-12.744, 0.0, 0.0], [5.975, 0.098, 38.283]], "species": ["Rh", "Rh", "Rh", "Rh", "Rh", "Rh", "Rh", "Rh", "Rh", "Rh", "P", "As", "Rh", "Rh", "Rh", "Rh", "Rh", "Rh", "P", "As", "Rh", "Rh", "P", "Rh", "In", "As", "In", "Rh", "Rh", "In", "P", "In", "P", "In", "In", "P", "As", "As", "As", "In", "In", "In", "In", "P", "In", "P", "In", "P", "As", "As", "As", "In", "In", "In", "In", "P", "In", "P", "In", "P", "As", "As", "As", "In", "In", "In", "In", "P", "In", "P", "In", "P", "In", "As", "In", "As", "In", "As", "P", "In", "P", "In", "P", "In", "As", "In", "Rh", "In", "In", "As", "Rh", "In", "Rh", "As", "P", "In", "Rh", "Rh", "Rh", "Rh", "Rh", "P", "In", "Rh", "Rh", "Rh", "P", "P", "Rh", "Rh", "Rh", "Rh", "Rh", "Rh", "Rh", "Rh", "Rh", "Rh", "Rh", "Rh", "Rh", "Rh", "Rh", "Rh", "Rh", "Rh", "Rh", "Rh", "Rh", "Rh", "Rh", "Rh", "Rh", "Rh", "Rh", "Rh", "Rh", "Rh", "Rh", "Rh", "Rh", "Rh", "Rh", "Rh", "Rh", "Rh", "Rh", "Rh"], "cartesian_positions_angstrom": [[-9.9, 3.196, -13.944], [-8.574, 0.839, -13.915], [-4.857, 5.581, -13.888], [-6.053, 1.964, -13.884], [-7.389, 4.438, -13.896], [-12.316, 2.002, -13.917], [-3.598, 3.251, -13.862], [-11.105, 5.693, -13.848], [-2.332, 0.721, -13.824], [-0.909, 4.528, -13.822], [-1.544, 2.618, -12.94], [-7.716, 2.803, -12.134], [-11.729, 3.786, -12.07], [-5.477, 3.797, -11.975], [-4.302, 1.362, -11.933], [-6.795, 0.219, -11.899], [-9.241, 4.745, -11.734], [-10.016, 1.66, -11.674], [-11.568, -0.007, -11.554], [-2.259, 5.898, -11.568], [-0.412, 1.625, -11.226], [-2.619, 3.585, -11.18], [-8.468, 0.399, -10.452], [-0.416, 5.132, -10.081], [-5.108, 5.533, -9.974], [-4.542, 2.708, -9.939], [-10.677, 3.354, -9.563], [-2.851, 0.986, -9.498], [-10.396, 5.996, -9.372], [-1.125, 2.974, -8.911], [-10.738, 1.656, -7.589], [-12.641, 5.808, -7.574], [-6.46, 1.696, -7.512], [-8.499, 0.203, -7.355], [-4.439, 0.178, -7.273], [-2.018, 1.272, -7.233], [-8.496, 4.501, -5.309], [-4.248, 4.501, -5.309], [-12.744, 4.501, -5.309], [-10.62, 2.953, -5.309], [-6.372, 2.953, -5.309], [-2.124, 2.953, -5.309], [-8.496, 0.047, -3.186], [-10.62, 1.5, -3.186], [-4.248, 0.047, -3.186], [-6.372, 1.5, -3.186], [-12.744, 0.047, -3.186], [-2.124, 1.5, -3.186], [-8.496, 4.501, -1.062], [-4.248, 4.501, -1.062], [-12.744, 4.501, -1.062], [-10.62, 2.953, -1.062], [-6.372, 2.953, -1.062], [-2.124, 2.953, -1.062], [-8.496, 0.047, 1.062], [-10.62, 1.5, 1.062], [-4.248, 0.047, 1.062], [-6.372, 1.5, 1.062], [-12.744, 0.047, 1.062], [-2.124, 1.5, 1.062], [-8.496, 4.501, 3.186], [-4.248, 4.501, 3.186], [-12.744, 4.501, 3.186], [-10.62, 2.953, 3.186], [-6.372, 2.953, 3.186], [-2.124, 2.953, 3.186], [-8.496, 0.047, 5.309], [-10.62, 1.5, 5.309], [-4.248, 0.047, 5.309], [-6.372, 1.5, 5.309], [-12.744, 0.047, 5.309], [-2.124, 1.5, 5.309], [-10.626, 3.043, 7.313], [-0.067, 4.469, 7.41], [-6.305, 2.963, 7.449], [-8.465, 4.513, 7.431], [-2.165, 2.891, 7.472], [-4.224, 4.545, 7.528], [-10.711, 1.517, 9.325], [-8.472, 0.233, 9.437], [-6.266, 1.449, 9.579], [-12.671, 5.824, 9.631], [-2.165, 1.404, 9.647], [-4.192, 5.797, 9.951], [-11.87, 2.898, 10.85], [-3.22, 3.206, 11.282], [-0.857, 1.262, 11.752], [-8.697, 4.701, 11.684], [-6.132, 2.221, 12.034], [-9.095, 1.466, 12.921], [-3.748, 0.952, 12.684], [-11.76, 5.644, 12.729], [-10.616, 3.287, 12.894], [-2.039, 5.263, 12.914], [-12.595, 2.27, 13.666], [-5.688, 5.31, 13.494], [-2.0, 2.958, 13.849], [-7.751, 3.461, 13.809], [-5.101, 2.756, 14.501], [-7.678, 0.69, 14.669], [-0.802, 0.448, 14.734], [-3.314, 1.472, 14.974], [-9.78, 5.012, 14.91], [-3.305, 5.176, 14.97], [-12.37, 4.018, 15.049], [-10.819, 1.468, 14.901], [-8.533, 2.576, 15.783], [-5.622, 3.983, 16.289], [-6.6, 2.055, 16.918], [-7.759, 4.577, 16.751], [-3.578, 3.226, 16.796], [-5.114, 6.005, 16.828], [-1.268, 4.553, 16.947], [-0.046, 2.116, 16.961], [-11.581, 5.747, 16.986], [-10.357, 3.307, 16.959], [-2.518, 0.871, 17.014], [-9.116, 0.831, 17.085], [-8.409, 2.728, 18.852], [-7.116, 0.311, 18.86], [-5.763, 3.942, 18.784], [-10.946, 1.509, 18.868], [-9.709, 5.06, 18.876], [-1.941, 2.729, 18.788], [-0.652, 0.311, 18.822], [-12.222, 3.915, 18.837], [-4.453, 1.529, 18.858], [-3.237, 5.119, 18.809], [-8.998, 0.919, 20.702], [-7.738, 4.502, 20.664], [-6.41, 2.153, 20.629], [-11.546, 5.702, 20.713], [-10.296, 3.283, 20.722], [-2.566, 0.923, 20.657], [-1.383, 4.507, 20.686], [-0.077, 2.108, 20.688], [-5.197, 5.724, 20.641], [-3.895, 3.363, 20.654], [-9.656, 5.096, 22.522], [-8.368, 2.72, 22.54], [-7.043, 0.331, 22.488], [-12.25, 3.906, 22.545], [-10.93, 1.494, 22.552], [-3.249, 5.127, 22.531], [-2.019, 2.715, 22.539], [-0.705, 0.334, 22.529], [-5.784, 3.95, 22.528], [-4.503, 1.49, 22.496]]}, "structure_relaxed_in_r2scan": {"lattice_angstrom": [[0.0, 6.001, 0.0], [-12.744, 0.0, 0.0], [5.952, 0.118, 38.317]], "species": ["Rh", "Rh", "Rh", "Rh", "Rh", "Rh", "Rh", "Rh", "Rh", "Rh", "P", "As", "Rh", "Rh", "Rh", "Rh", "Rh", "Rh", "P", "As", "Rh", "Rh", "P", "Rh", "In", "As", "In", "Rh", "Rh", "In", "P", "In", "P", "In", "In", "P", "As", "As", "As", "In", "In", "In", "In", "P", "In", "P", "In", "P", "As", "As", "As", "In", "In", "In", "In", "P", "In", "P", "In", "P", "As", "As", "As", "In", "In", "In", "In", "P", "In", "P", "In", "P", "In", "As", "In", "As", "In", "As", "P", "In", "P", "In", "P", "In", "As", "In", "Rh", "In", "In", "As", "Rh", "In", "Rh", "As", "P", "In", "Rh", "Rh", "Rh", "Rh", "Rh", "P", "In", "Rh", "Rh", "Rh", "P", "P", "Rh", "Rh", "Rh", "Rh", "Rh", "Rh", "Rh", "Rh", "Rh", "Rh", "Rh", "Rh", "Rh", "Rh", "Rh", "Rh", "Rh", "Rh", "Rh", "Rh", "Rh", "Rh", "Rh", "Rh", "Rh", "Rh", "Rh", "Rh", "Rh", "Rh", "Rh", "Rh", "Rh", "Rh", "Rh", "Rh", "Rh", "Rh", "Rh", "Rh"], "cartesian_positions_angstrom": [[-9.887, 3.186, -13.946], [-8.571, 0.842, -13.905], [-4.831, 5.573, -13.878], [-5.999, 1.962, -13.891], [-7.356, 4.44, -13.894], [-12.327, 1.97, -13.938], [-3.531, 3.228, -13.888], [-11.13, 5.664, -13.898], [-2.289, 0.728, -13.849], [-0.914, 4.474, -13.895], [-1.501, 2.602, -12.89], [-7.746, 2.757, -12.213], [-11.752, 3.785, -12.11], [-5.475, 3.772, -12.0], [-4.282, 1.357, -11.939], [-6.764, 0.202, -11.9], [-9.265, 4.848, -11.821], [-10.05, 1.7, -11.662], [-11.536, -0.024, -11.619], [-2.212, 5.89, -11.595], [-0.353, 1.612, -11.202], [-2.64, 3.593, -11.2], [-8.46, 0.451, -10.495], [-0.362, 5.127, -10.071], [-5.057, 5.491, -10.012], [-4.515, 2.664, -9.939], [-10.766, 3.374, -9.558], [-2.802, 0.921, -9.498], [-10.354, 6.013, -9.392], [-1.239, 3.027, -8.906], [-10.756, 1.672, -7.579], [-12.666, 5.854, -7.575], [-6.5, 1.718, -7.521], [-8.531, 0.194, -7.359], [-4.471, 0.208, -7.288], [-2.069, 1.272, -7.21], [-8.496, 4.501, -5.309], [-4.248, 4.501, -5.309], [-12.744, 4.501, -5.309], [-10.62, 2.953, -5.309], [-6.372, 2.953, -5.309], [-2.124, 2.953, -5.309], [-8.496, 0.047, -3.186], [-10.62, 1.5, -3.186], [-4.248, 0.047, -3.186], [-6.372, 1.5, -3.186], [-12.744, 0.047, -3.186], [-2.124, 1.5, -3.186], [-8.496, 4.501, -1.062], [-4.248, 4.501, -1.062], [-12.744, 4.501, -1.062], [-10.62, 2.953, -1.062], [-6.372, 2.953, -1.062], [-2.124, 2.953, -1.062], [-8.496, 0.047, 1.062], [-10.62, 1.5, 1.062], [-4.248, 0.047, 1.062], [-6.372, 1.5, 1.062], [-12.744, 0.047, 1.062], [-2.124, 1.5, 1.062], [-8.496, 4.501, 3.186], [-4.248, 4.501, 3.186], [-12.744, 4.501, 3.186], [-10.62, 2.953, 3.186], [-6.372, 2.953, 3.186], [-2.124, 2.953, 3.186], [-8.496, 0.047, 5.309], [-10.62, 1.5, 5.309], [-4.248, 0.047, 5.309], [-6.372, 1.5, 5.309], [-12.744, 0.047, 5.309], [-2.124, 1.5, 5.309], [-10.626, 3.047, 7.316], [-0.077, 4.472, 7.413], [-6.306, 2.944, 7.464], [-8.46, 4.516, 7.434], [-2.184, 2.883, 7.46], [-4.237, 4.537, 7.491], [-10.679, 1.503, 9.306], [-8.462, 0.193, 9.479], [-6.259, 1.444, 9.623], [-12.662, 5.859, 9.612], [-2.218, 1.403, 9.575], [-4.198, 5.759, 9.914], [-11.811, 2.892, 10.855], [-3.174, 3.212, 11.252], [-0.818, 1.284, 11.694], [-8.676, 4.7, 11.758], [-6.122, 2.219, 12.087], [-9.096, 1.503, 12.932], [-3.709, 0.969, 12.695], [-11.758, 5.666, 12.741], [-10.628, 3.305, 12.973], [-1.982, 5.297, 12.947], [-12.631, 2.276, 13.602], [-5.645, 5.336, 13.486], [-2.001, 2.983, 13.762], [-7.69, 3.511, 13.874], [-4.952, 2.818, 14.459], [-7.661, 0.714, 14.658], [-0.86, 0.463, 14.904], [-3.205, 1.466, 14.982], [-9.782, 5.057, 14.942], [-3.267, 5.149, 15.014], [-12.392, 4.002, 15.081], [-11.043, 1.479, 14.996], [-8.453, 2.585, 15.838], [-5.668, 3.974, 16.195], [-6.521, 2.041, 16.934], [-7.747, 4.575, 16.797], [-3.671, 3.283, 16.923], [-5.094, 5.924, 16.921], [-1.314, 4.548, 16.986], [-0.053, 2.129, 16.984], [-11.598, 5.735, 17.019], [-10.319, 3.31, 16.951], [-2.577, 0.93, 17.07], [-9.11, 0.837, 17.054], [-8.405, 2.725, 18.858], [-7.104, 0.302, 18.884], [-5.775, 3.937, 18.844], [-10.962, 1.511, 18.868], [-9.726, 5.089, 18.885], [-1.941, 2.735, 18.843], [-0.677, 0.336, 18.848], [-12.232, 3.922, 18.859], [-4.472, 1.526, 18.891], [-3.228, 5.119, 18.854], [-9.02, 0.91, 20.699], [-7.738, 4.494, 20.682], [-6.446, 2.15, 20.661], [-11.575, 5.707, 20.73], [-10.296, 3.29, 20.711], [-2.563, 0.928, 20.69], [-1.368, 4.52, 20.724], [-0.075, 2.114, 20.725], [-5.182, 5.734, 20.679], [-3.904, 3.361, 20.696], [-9.655, 5.106, 22.544], [-8.395, 2.714, 22.542], [-7.067, 0.325, 22.508], [-12.226, 3.908, 22.578], [-10.925, 1.502, 22.571], [-3.24, 5.138, 22.565], [-2.015, 2.729, 22.578], [-0.701, 0.345, 22.57], [-5.784, 3.932, 22.537], [-4.508, 1.503, 22.527]]}}], "notes_on_the_results": {"notes": ["in cells 2 and 4 the two interfaces together are rich in the semiconductor's anions, as the search could choose among a face's endings and add atoms; a real contact with fewer to draw on could have another barrier", "at electron barriers under 0.10 eV the Fermi level is inside r²SCAN's own conduction band, whose electrons may hold the barrier up", "in all of its cells the two crystals have mixed, so the interface isn't abrupt: the barrier there is that of the mixed layer found, and not of the contact's own crystal and face, and the interface energy includes the heat of that reaction, as far as this thin cell and short search let it go", "the search could add or remove atoms at the chemical potentials given, as if from a reservoir, and the interface energy includes what that gained; had the two crystals been their only source, with pure elements left over or the alloy's proportions shifted, the same cells would give −0.43 J/m², or less if those elements reacted in turn"]}, "run_times": ["structure search with the learned potential PET-MAD, 8 runs (148 to 218 atoms): 856 to 2,157 s each on 16 vCPUs (AMD EPYC).", "r²SCAN relaxation in our DFT code, 2 runs (202 to 218 atoms): 285 to 381 s each on 60 vCPUs (Intel Xeon).", "r²SCAN single point in our DFT code (202 atoms): 842 s on 60 vCPUs (Intel Xeon).", "r²SCAN relaxation in our DFT code, 2 runs (148 to 150 atoms): 267 to 399 s each on 16 vCPUs (AMD EPYC, Intel Xeon).", "r²SCAN single point in our DFT code, 2 runs (150 to 218 atoms): 169 to 360 s each on 60 vCPUs (AMD EPYC, Intel Xeon).", "r²SCAN single point in our DFT code (148 atoms): 162 s on 16 vCPUs (AMD EPYC)."]}